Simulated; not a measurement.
{"formula": "SrZrPt2Zn2", "space_group": "P-3m1", "property": "optical response and colour of a metal", "method": {"name": "r²SCAN", "program": "dft", "known_error": "In our tests on 21 metals, its reflectance near 633 nm missed the measured one by 4 percentage points in the median, but by 19 to 28 in copper, TiN and AuAl₂, and in an earlier test by 38 in VN."}, "notes": ["The spectrum is that of independent particles, without local fields or spin–orbit coupling. The free electrons' damping isn't calculated, but taken as 0.1 eV. The transitions between bands are smeared by 0.1 eV, and their lifetimes, which would smooth peaks and dips, are left out.", "A reflectance is a flat surface's at normal incidence, and the colour is that of its mirror reflection in daylight. They and ε are means over polarisations. The film is free-standing and has that mean ε, and the sunlight is AM1.5G. The sphere is far smaller than the wavelength, and a value for a range is a mean over photon energy. The dip is the lowest clear local minimum from 390 to 750 nm, and its place is only rough.", "The lowest plasmon is taken as the first energy at which ε₁ rises through zero with an ε₂ under 2, or under 5 if that zero is sharp. The strongest peak of energy loss can lie far higher. Over 8 eV ε₁ often grazes zero, so the plasmon can be many eV wide, and another zero could have counted. Its energy hasn't been tested against measurement."], "values": {"unscreened_plasma_energy_of_free_electrons_eV": 4.58, "least_unscreened_plasma_energy_over_polarisations_eV": 2.43, "polarisation_of_plasmon_and_onset": "across c", "lowest_plasmon_eV": 12.28, "interband_onset_eV": null, "reflectance_percent": {"450 nm": 48, "550 nm": 57, "633 nm": 59, "650 nm": 58}, "permittivity_at_633_nm": {"ε1": -0.72, "ε2": 12}, "dip_in_reflectance": {"wavelength_nm": 480, "reflectance_percent": 44}, "interband_ε2": {"0.5 eV": 122, "0.75 eV": 44, "1 eV": 19, "1.25 eV": 11, "1.5 eV": 9.8, "2 eV": 12, "3 eV": 14, "5 eV": 5.9}, "plasmonic_quality_−ε1/ε2_at_633_nm": 0.06, "colour_CIELAB": {"L*": 80, "a*": 0, "b*": 9, "C*": 9}, "sunlight_absorbed_by_an_opaque_piece_percent": 38, "daylight_through_a_10_nm_film_percent": 34, "width_of_hyperbolic_range_eV": 0.48, "absorption_of_a_small_sphere_in_water_um2_per_um3": {"400 to 700 nm": 20, "700 to 1350 nm": 4.6}, "mean_interband_ε2_from_800_to_2500_nm": 32}, "structure": {"cell": {"a": 4.387, "c": 7.458}, "sites": [["Sr", "1a", 0, 0, 0], ["Zr", "1b", 0, 0, 0.5], ["Pt", "2d", "1/3", "2/3", 0.3153], ["Zn", "2d", "1/3", "2/3", 0.6994]], "relaxed_in": "r²SCAN", "starting_structure": "a calculated one from the Alexandria database"}, "ground_state": {"method": "r²SCAN", "program": "dft", "energy_above_hull_meV_per_atom": 47, "magnetic_order": "none"}, "notes_on_the_results": {"notes": ["The free electrons' plasma energy is 4.58 eV (5.3 across c and 2.4 along c). The plasmon is given for light polarised across c, where the crystal conducts best. That polarisation's ε₁ first rises through zero at 8.75 eV, but with an ε₂ of 2.7 that is too damped to count as a plasmon. With such a loss a zero counts only if its width is under a fifth of its energy, and this one's width is 7.29 eV. The lowest zero that is sharp, or has little loss, is the plasmon at 12.28 eV.", "Up to 8 eV, the mean ε₂ of the transitions between bands has a local peak of 14 at 3.0 eV. For light polarised across c, the ε₂ of the transitions between bands is already over 1 at 0.3 eV, the lowest energy that is looked at, so no onset is given. A clear window, in which it stays under 1 just above the plasmon, is looked for only where the plasmon lies under 5 eV.", "At 633 nm, by axis, ε is −10 + 12i across c and 18 + 11i along c. Depending on the polarisation, it reflects 66% across c and 43% along c, a contrast of 23 points.", "Between 0.5 and 5 eV, a small sphere of it in water absorbs with its most prominent peak at 2.48 eV, where its cross-section for each volume is 28 μm² per μm³ and ε is −3.6 + 7.3i for the polarisation that absorbs most. By 5 eV that cross-section has risen further, to 80. The sphere's plasmon needs ε₁ near −3.5 and a small ε₂.", "From 1.18 eV to 1.66 eV the crystal is hyperbolic: ε₁ is negative for one polarisation and positive for another, and in both larger in size than ε₂. The loss matters least at 1.31 eV, where ε is −27 + 15i across c and 9.4 + 5.2i along c. Its lower end is set by the positive ε₁, and just beyond it ε is 5.9 + 5.9i along c. Its upper end is set by the negative ε₁, and just beyond it ε is −12 + 13i across c."]}, "run_times": {"this_property": ["r²SCAN single point with independent-particle optics (6 atoms, 576 k-points, 98 bands, k·p interpolation between the k-points): 80 s on 4 vCPUs (AMD EPYC)."]}}